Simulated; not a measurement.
{"formula": "Co3Pt5", "space_group": "P4/mmm", "property": "vacancy", "of": {"defect": "Pt vacancy", "site": ["Pt", "2g", 0, 0, 0.2593], "charge": 0}, "method": {"name": "r²SCAN supercell, relaxed in a fixed cell", "program": "dft", "known_error": "In 25 pure metals the vacancy's energy was 0.3 eV from the measured one on average and up to 1.1 eV off; no alloy or metallic compound was checked, and of magnetic compounds only two oxides, whose O vacancies were 0.3 and 0.9 eV too high."}, "notes": ["It is in a ferromagnetic supercell of 96 atoms that repeats every 9.8 Å.", "In the compound the chemical potential of Pt is at most its element's, and wherever it is lower, the vacancy costs less by as much.", "An element's sites are numbered in the order in which the structure lists them.", "The values leave out spin–orbit coupling.", "The remaining notes are on the crystal's structure and ground state.", "r²SCAN can give a metal moments that are too large, or that the real one lacks, and can choose the wrong order."], "structure": {"cell": {"a": 2.704, "c": 15.154}, "sites": [["Co", "1a", 0, 0, 0], ["Co", "2h", 0.5, 0.5, 0.3775], ["Pt", "1b", 0, 0, 0.5], ["Pt", "2g", 0, 0, 0.2593], ["Pt", "2h", 0.5, 0.5, 0.1191]], "relaxed_in": "r²SCAN", "starting_structure": "a calculated one from the Alexandria database"}, "values": {"formation_energy_with_its_atom_put_in_its_element_eV": 1.68, "the_same_with_no_atom_moved_eV": 1.85, "element_as": "fcc Pt (space group Fm-3m)", "change_of_net_moment_muB": -0.1}, "ground_state": {"method": "r²SCAN", "program": "dft", "energy_above_hull_meV_per_atom": 0, "magnetic_order": "ferromagnetic"}, "notes_on_the_results": {"notes": ["Of the sites that DFT relaxed, the cheapest is Pt2.", "Relaxing moves the nearest atoms: 4 Co by 0.05 Å inwards; 8 Pt by 0.06 Å inwards on average.", "A learned potential (PET-OMat) gave DFT its first guesses, and found no other low minimum by pushing the atoms around this vacancy. Also relaxed: Pt3, 0.01 eV higher (its largest move is Pt's 0.07 Å); Pt1, 0.50 eV higher (its largest move is Pt's 0.06 Å). Part of that comparison is only on the relaxation's coarser k-points."]}, "run_times": {"this_property": ["The learned potential PET-OMat, relaxations of a supercell with a vacancy (95 atoms, 3 defect positions): 58 s on 16 vCPUs (AMD EPYC).", "r²SCAN relaxation in a fixed cell, 4 runs (15 k-points, spin-polarised, 4 steps): from 2.4 min (95 atoms) to 5.4 min (96 atoms) on 16 vCPUs (AMD EPYC), summing to 18 min.", "r²SCAN single point, 6 runs (spin-polarised): from 28 s (8 atoms, 1,620 k-points) to 20 min (95 atoms, 135 k-points) on 16 vCPUs (AMD EPYC), summing to 50 min.", "r²SCAN single point (8 atoms, 180 k-points, spin-polarised): 21 s on 4 vCPUs (AMD EPYC).", "Together these used 18 vCPU-hours.", "Its runs, timed or not, include those on the perfect crystal, but not any shared ones behind its element's energy."]}}